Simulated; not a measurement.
{"formula": "Ta4CuGaC2", "space_group": "P-6m2", "property": "orbital make-up of the electronic states", "method": {"name": "r²SCAN, with Löwdin's projections of the states", "program": "our DFT code", "known_error": "In our tests on 61 crystals, our DFT code and VASP agreed within 0.05 eV on a centre and 1 point on a share nine times in ten, but another choice of orbitals often changes a share by 10 to 60% of itself, and typically moves a centre by 0.1 eV, or by 0.3 for an early metal's d and 0.7 for a metal's p."}, "notes": ["Our DFT code projects the states on free atoms' orbitals, made orthogonal by Löwdin's method, and our own script averages over energy, so counts and shares are approximate.", "A shell's centre is the mean energy of the middle 80% of its filled states, over all its element's atoms, and its marks are the means around their 10% and 90% points. Its count includes its share of the bonds, so a formally empty shell has one too.", "Energies are from the Fermi level, and states are counted down to −12 eV, or −17 for Ta 5d, Ga 4s, Ga 4p and C 2p. A shell may have gaps between its marks, so its centre is a mean and needn't be a level. Weight in a distant band can pull a mark far out, and the centre too.", "Densities of states are of both spins, and are converged to about 5%, except beside narrow peaks and in dips. Those at the Fermi level are averaged over about 0.1 eV, so beside a steep edge they take in its tail.", "The rest of the states lies in shells that aren't named, such as most elements' outer s, or in no orbital, as between the atoms. Most metals' empty p shells aren't projected on, so their neighbours' counts and shares take in part of that weight.", "These states are calculated without spin–orbit coupling, which would split Ta 5d."], "structure": {"cell": {"a": 3.112, "c": 13.302}, "sites": [["Ta", "2g", 0, 0, 0.3375], ["Ta", "2h", "1/3", "2/3", 0.1538], ["Cu", "1a", 0, 0, 0], ["Ga", "1d", "1/3", "2/3", 0.5], ["C", "2i", "2/3", "1/3", 0.2441]], "relaxed_in": "r²SCAN", "starting_structure": "a calculated one from the Open Quantum Materials Database"}, "values": {"filled_shells": {"Ta 5d": {"electrons_per_atom": 3.9, "centre_eV": -3.58, "lower_mark_eV": -8.5, "upper_mark_eV": -0.8}, "Cu 3d": {"electrons_per_atom": 9.6, "centre_eV": -3.31, "lower_mark_eV": -4.0, "upper_mark_eV": -2.3}, "Ga 4s": {"electrons_per_atom": 1.1, "centre_eV": -7.02, "lower_mark_eV": -9.6, "upper_mark_eV": -3.8}, "Ga 4p": {"electrons_per_atom": 2.2, "centre_eV": -3.65, "lower_mark_eV": -8.1, "upper_mark_eV": -1.7}, "C 2p": {"electrons_per_atom": 3.3, "centre_eV": -5.34, "lower_mark_eV": -7.2, "upper_mark_eV": -3.3}}, "states_at_the_fermi_level_per_eV_per_atom": 0.4, "mean_states_per_eV_per_atom_in_ranges_from_the_fermi_level": {"−1.5 to 0 eV": 0.4, "−0.3 to 0 eV": 0.34, "0 to 0.3 eV": 0.39, "0 to 1.5 eV": 0.46}, "shares_at_the_fermi_level_percent": {"Ta 5d": 79, "Cu 3d": 6, "C 2p": 3, "Ga 4p": 2, "the rest": 10}, "states_at_the_fermi_level_per_eV_per_atom_of_its_element": {"Ta 5d": 0.64, "Cu 3d": 0.18, "Ga 4s": 0.006, "Ga 4p": 0.078, "C 2p": 0.052}}, "ground_state": {"method": "r²SCAN", "program": "our DFT code", "energy_above_hull_meV_per_atom": 114, "magnetic_order": "none"}, "notes_on_the_results": {"notes": ["Within 1.5 eV of the Fermi level the density of states, per eV and atom and averaged over about 0.1 eV, is highest (0.58) at +0.75 eV. Within 1.5 eV of the Fermi level it is lowest (0.21) at −0.40 eV."]}, "run_times": {"this_property": ["Our DFT code, r²SCAN single point with density of states (8 atoms, 507 k-points, 2,880-point k-mesh for the density of states): 46 s on 4 vCPUs (AMD EPYC)."]}}